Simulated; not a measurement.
{"formula": "TiAu", "space_group": "P4/mmm", "property": "surface energy and work function", "of": {"face": "(1 0 1)", "termination": "TiAu, with TiAu at 2.35 Å beneath it as cut"}, "method": {"name": "r²SCAN on a slab", "program": "dft", "known_error": "In our r²SCAN tests on four faces of Fe and Ni, work functions were 0.25 to 1.0 eV too low, and Fe's mean surface energy matched measurement; other magnets' are untested."}, "notes": ["The slab was started in the crystal's magnetic order, and no other was tried at the face.", "The surface stress is rough: in our test on one face of a metal, it went from 0.8 to 1.9 N/m with the mesh and the thickness.", "The moments are sizes, for each element's outermost atoms, however deep those lie. Each is within a sphere whose radius is about 0.4 of its atom's shortest bond, so a change in that bond at the face changes the value by that alone.", "The cut breaks 27.8 Ti–Au (2.86 Å), 7.0 Au–Au (2.93 Å) and 7.0 Ti–Ti (2.93 Å) bonds per nm², for the two new faces together.", "The slab is bare and stoichiometric. A learned potential (PET-OMat) chose its cut and starting positions, from which r²SCAN relaxed it. A reconstruction may have been missed, and no other thickness was tried.", "The values leave out spin–orbit coupling.", "The remaining notes are on the crystal's structure and ground state.", "r²SCAN can give a metal moments that are too large, or that the real one lacks, and can choose the wrong order."], "caution": "The crystal's structure or ground state is in some doubt; see the notes after the results.", "structure": {"cell": {"a": 2.93, "c": 3.938}, "sites": [["Ti", "1a", 0, 0, 0], ["Au", "1d", 0.5, 0.5, 0.5]], "relaxed_in": "r²SCAN", "starting_structure": "a calculated one from the Materials Project", "slab": {"atoms": 20, "thickness_A": 11.8, "surface_cell": {"a": 2.93, "b": 9.82, "gamma": 90.0}}}, "values": {"surface_energy_J_per_m2": 1.56, "work_function_eV": 4.4, "tensile_surface_stress_averaged_over_directions_N_per_m": 1.7, "outer_atoms_move_out_from_slab_middle_A": {"Au": -0.02, "Ti": -0.1}, "moment_within_spheres_of_topmost_atoms_μB": {"Ti": 1.06}, "their_moment_within_spheres_in_the_crystal_μB": {"Ti": 0.8}}, "ground_state": {"method": "r²SCAN", "program": "dft", "energy_above_hull_meV_per_atom": 47, "magnetic_order": "antiferromagnetic"}, "notes_on_the_results": {"notes": ["The remaining notes are on the crystal's structure and ground state.", "The crystal's relaxation began in space group Pm-3m with 2 atoms in the primitive cell, and didn't keep that symmetry.", "The crystal lies 47 meV per atom above another structure of this formula, one from the Materials Project in space group Pmma.", "Against the structure on which the magnetic orders were first compared, the lowest one's relaxation strains the crystal by up to 19.0%."]}, "run_times": {"this_property": ["The learned potential PET-OMat, first guess at the structure, which DFT may not use (4 atoms): 7 s on 4 vCPUs (Intel Xeon).", "The learned potential PET-OMat, screening and relaxations of candidate slabs, 3 runs (at most 96 atoms): from 20 s (1 face) to 91 s (12 faces) on 16 vCPUs (AMD EPYC), summing to 2.5 min.", "r²SCAN relaxation in a fixed cell, 5 runs (spin-polarised, cell with vacuum): from 16 s (8 atoms, 169 k-points, 4 steps) to 51 s (20 atoms, 52 k-points, 4 steps) on 16 vCPUs (AMD EPYC), summing to 3.3 min.", "r²SCAN single point, 5 runs (spin-polarised): from 22 s (8 atoms, 1,710 k-points) to 65 s (20 atoms, 114 k-points, cell with vacuum) on 16 vCPUs (AMD EPYC), summing to 4.1 min.", "r²SCAN single point, 4 runs (spin-polarised): from 12 s (4 atoms, 3,249 k-points) to 35 s (4 atoms, 3,192 k-points) on 4 vCPUs (AMD EPYC), summing to 90 s.", "Together these used 2.7 vCPU-hours.", "These runs were for 5 cuts of its faces together."]}}